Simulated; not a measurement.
{"formula": "Na2Tl2CoF6", "space_group": "C2/m", "property": "orbital make-up of the electronic states", "method": {"name": "r²SCAN+U (U = 2.3 eV on Co), with Löwdin's projections of the states", "program": "our DFT code", "known_error": "In our tests on eleven compounds of Cr to Ni, VASP's U, which acts on other orbitals than our DFT code's, gave the d states 1 to 9 points more of the valence edge, in one made the lowest empty state another band's, and moved the d states' centre up by up to 0.4 eV and the anion's p down by up to 0.6 in the five where those were compared, while another choice of orbitals often changes a share by 10 to 60% of itself."}, "notes": ["Our DFT code projects the states on free atoms' orbitals, made orthogonal by Löwdin's method, and our own script averages over energy, so counts and shares are approximate.", "A shell's centre is the mean energy of the middle 80% of its filled states, over all its element's atoms, and its marks are the means around their 10% and 90% points. Its count includes its share of the bonds, so a formally empty shell has one too.", "What a shell has below the lowest energy that is counted, as in the 2s bands of N, O and F, is left out, so its count can be short.", "Energies are from the valence-band top, and states are counted down to −12 eV, or −17 for Tl 6s. A shell may have gaps between its marks, so its centre is a mean and needn't be a level. Weight in a distant band can pull a mark far out, and the centre too.", "The U lowers the filled states of the shell that it acts on and raises the empty ones, so these figures depend on its size.", "The shares of the highest filled and the lowest empty state are means over any states that are degenerate with them. Those within 0.3 eV can differ, since a flatter band nearby can outweigh that state.", "The rest of the states lies in shells that aren't named, such as most elements' outer s, or in no orbital, as between the atoms. Most metals' empty p shells aren't projected on, so their neighbours' counts and shares take in part of that weight.", "These states are calculated without spin–orbit coupling, which would split Tl 6p.", "The remaining notes are on the crystal's structure and ground state.", "In our tests on five chlorides and bromides, the gap in r²SCAN with a U was up to 1.5 eV too narrow. We have tested no fluoride, whose gap may be several eV too narrow.", "With spin–orbit coupling a gap in r²SCAN+U is usually too narrow, so it needn't be nearer the real one than the gap without.", "r²SCAN+U can choose the wrong magnetic order, or give one to a crystal that really has none."], "caution": "The crystal's structure or ground state is in some doubt; see the notes after the results.", "values": {"filled_shells": {"Tl 6s": {"electrons_per_atom": 1.7, "centre_eV": -3.66, "lower_mark_eV": -6.1, "upper_mark_eV": -1.1}, "Tl 6p": {"electrons_per_atom": 0.6, "centre_eV": -4.08, "lower_mark_eV": -5.9, "upper_mark_eV": -1.8}, "Co 3d": {"electrons_per_atom": 7.1, "centre_eV": -2.24, "lower_mark_eV": -5.1, "upper_mark_eV": -0.2}, "F 2p": {"electrons_per_atom": 5.7, "centre_eV": -3.53, "lower_mark_eV": -4.9, "upper_mark_eV": -2.1}}, "shares_within_0.3_eV_of_the_valence_band_top_percent": {"Co 3d": 84, "F 2p": 14, "Tl 6s": 1}, "shares_within_0.3_eV_of_the_conduction_band_bottom_percent": {"Tl 6p": 82, "F 2p": 10, "Co 3d": 1, "the rest": 6}, "shares_of_the_highest_filled_state_percent": {"Co 3d": 63, "F 2p": 22, "Tl 6s": 15}, "shares_of_the_lowest_empty_state_percent": {"Tl 6p": 83, "F 2p": 10, "the rest": 7}, "other_spins_edge_below_the_valence_band_top_eV": 0.4, "other_spins_edge_above_the_conduction_band_bottom_eV": 0.02, "top_and_bottom_have_opposite_spins": true}, "structure": {"cell": {"a": 5.853, "b": 9.81, "c": 6.511, "beta": 107.15}, "sites": [["Na", "4g", 0, 0.3383, 0], ["Tl", "4h", 0, 0.1751, 0.5], ["Co", "2a", 0, 0, 0], ["F", "4i", 0.2325, 0, 0.812], ["F", "8j", 0.2083, 0.1531, 0.177]], "relaxed_in": "r²SCAN+U (U = 2.3 eV on Co)", "starting_structure": "a calculated one from the Alexandria database"}, "ground_state": {"method": "r²SCAN+U", "program": "our DFT code", "energy_above_hull_meV_per_atom": 51, "magnetic_order": "ferromagnetic", "kind_of_order_is_decided_in_this_method": false}, "notes_on_the_results": {"notes": ["The remaining notes are on the crystal's structure and ground state.", "The magnetic order is undecided, since the lowest states are too close to rank with confidence.", "The gap depends on the order: in r²SCAN+U and on the same k-points, another state, with opposed spins and no net moment, has a gap that is 0.09 eV wider.", "The electrons with a U may settle in several states, and this is the lowest that a search found in this cell."]}, "run_times": {"this_property": ["Our DFT code, r²SCAN+U single point with density of states (11 atoms, 100 k-points, 1,296-point k-mesh for the density of states, spin-polarised): 74 s on 16 vCPUs (Intel Xeon)."]}}